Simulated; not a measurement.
{"formula": "MgZnSnSe4", "space_group": "I-4", "property": "electronic permittivity and Born charges", "method": {"name": "HSE06 perturbation theory, with the ions held, on the structure from r²SCAN+rVV10", "program": "dft", "known_error": "In our tests of HSE06 on 19 crystals without moments, the electronic permittivity was typically 2% from the measured one, and at worst 35% too low."}, "notes": ["The indices and the reflectance, at normal incidence, hold well below the gap and above the vibrations, and the polarisability is by Clausius and Mossotti's relation. A single permittivity is a mean over directions, and the single index and the reflectance follow from the mean electronic permittivity. The principal indices are listed lowest first, and the birefringence is their spread.", "Tensors have x along a and y in the plane of a and b, and a Born tensor is that of the atom at its site's listed position, with a row for each direction of the field.", "The structure's stability wasn't tested in HSE06.", "The values leave out spin–orbit coupling.", "The remaining notes are on the crystal's structure and ground state.", "The gap in r²SCAN+rVV10 is typically 20 to 30% too narrow, by our tests.", "With spin–orbit coupling a gap in r²SCAN+rVV10 is usually too narrow, so it needn't be nearer the real one than the gap without."], "caution": "Some of these results are doubtful; see the notes after them.", "values": {"electronic_permittivity": 5.99, "refractive_index": 2.45, "principal_refractive_indices": [2.421, 2.421, 2.501], "birefringence": 0.08, "reflectance_below_the_gap": 0.176, "electronic_polarisability_Å3_per_formula_unit": 27.5, "electronic_permittivity_tensor": [[5.86, 0, 0], [0, 5.86, 0], [0, 0, 6.26]], "born_charges_e": [{"site": "Mg", "mean": 2.04, "tensor": [[2.24, -0.23, 0], [0.23, 2.24, 0], [0, 0, 1.62]]}, {"site": "Zn", "mean": 2.03, "tensor": [[1.92, -0.43, 0], [0.43, 1.92, 0], [0, 0, 2.25]]}, {"site": "Sn", "mean": 2.9, "tensor": [[2.79, 0.45, 0], [-0.45, 2.79, 0], [0, 0, 3.12]]}, {"site": "Se", "mean": -1.74, "tensor": [[-1.92, -0.31, -0.33], [-0.41, -1.56, 0.36], [-0.42, 0.32, -1.75]]}]}, "structure": {"cell": {"a": 5.737, "c": 11.21}, "sites": [["Mg", "2a", 0, 0, 0], ["Zn", "2c", 0, 0.5, 0.25], ["Sn", "2b", 0, 0, 0.5], ["Se", "8g", 0.2352, 0.259, 0.6395]], "relaxed_in": "r²SCAN+rVV10", "starting_structure": "a calculated one from the Alexandria database"}, "ground_state": {"method": "r²SCAN+rVV10", "program": "dft", "energy_above_hull_meV_per_atom": 43, "magnetic_order": "none"}, "notes_on_the_results": {"notes": ["Those differ slightly, which adds to the error of any difference between the runs, and can by itself fail a check.", "The field's first k-mesh was too coarse, so HSE06's response is from a finer one."]}, "run_times": {"this_property": ["HSE06 single point (7 atoms, 3×3×3 k-mesh): 11 s on 16 vCPUs (AMD EPYC).", "HSE06 DFPT permittivity and Born charges with their ground state (7 atoms, 3×3×3 k-mesh): 6.3 min on 16 vCPUs (AMD EPYC).", "r²SCAN DFPT permittivity and Born charges with their ground state (7 atoms, 3×3×3 k-mesh): 2.3 min on 4 vCPUs (AMD EPYC).", "r²SCAN DFPT permittivity and Born charges with their ground state (7 atoms, 75 k-points, 7×7×7 k-mesh for the density and further k-points of its own for the field's response): 43 s on 16 vCPUs (AMD EPYC).", "HSE06 DFPT permittivity and Born charges with their ground state (7 atoms, 5×5×5 k-mesh, further k-points of its own for the field's response): 56 s on 32 vCPUs (AMD EPYC).", "Together these used 2.6 vCPU-hours."]}}